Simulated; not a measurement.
{"formula": "K2CdSiO4", "space_group": "Pca2_1", "property": "electric field gradients and quadrupole couplings", "method": {"name": "r²SCAN", "program": "dft", "known_error": "In our tests on 74 crystals, 83 quadrupole couplings of various elements lay typically 10% from the measured ones, and within 25% four times in five, though small ones can be far off."}, "notes": ["The gradients are for atoms at rest. Vzz is the tensor's principal value of largest size. A coupling is the size of eQVzz/h, for the isotope's tabulated quadrupole moment Q (Stone, IAEA, INDC(NDS)-0833, 2021). A site's number counts its element's sites in the structure's order.", "The remaining notes are on the crystal's structure and ground state.", "The gap in r²SCAN is typically 20 to 30% too narrow, by our tests."], "caution": "Some of these results are doubtful; see the notes after them.", "structure": {"cell": {"a": 11.236, "b": 5.611, "c": 15.979}, "sites": [["K", "4a", 0.0089, 0.0162, 0], ["K", "4a", 0.0145, 0.5009, 0.3814], ["K", "4a", 0.2345, 0.5591, 0.7562], ["K", "4a", 0.2417, 0.0433, 0.6219], ["Cd", "4a", 0.0123, 0.5151, 0.1301], ["Cd", "4a", 0.243, 0.0413, 0.8776], ["Si", "4a", 0.0105, 0.0255, 0.251], ["Si", "4a", 0.233, 0.5195, 0.5093], ["O", "4a", -0.0068, 0.2649, 0.742], ["O", "4a", 0.0292, 0.8533, 0.6615], ["O", "4a", 0.0786, 0.8934, 0.8272], ["O", "4a", 0.1104, 0.3723, 0.5321], ["O", "4a", 0.1452, 0.1262, 0.2726], ["O", "4a", 0.184, 0.3454, 0.9509], ["O", "4a", 0.194, 0.7638, 0.4605], ["O", "4a", 0.1963, 0.5832, 0.0959]], "relaxed_in": "r²SCAN", "starting_structure": "a calculated one from the Materials Project"}, "values": {"sites": {"K1": {"Vzz_1e21_V_per_m2": -2.04, "asymmetry": 0.79, "Vzz_axis": "at 27° to its shortest bond (to O)", "isotope": "39K", "quadrupole_coupling_size_MHz": 2.98, "highest_NQR_line_MHz": 1.64}, "K2": {"Vzz_1e21_V_per_m2": 1.92, "asymmetry": 0.85, "Vzz_axis": "at 86° to its shortest bond (to O)", "isotope": "39K", "quadrupole_coupling_size_MHz": 2.8, "highest_NQR_line_MHz": 1.56}, "K3": {"Vzz_1e21_V_per_m2": -2.53, "asymmetry": 0.84, "Vzz_axis": "towards a neighbouring O", "isotope": "39K", "quadrupole_coupling_size_MHz": 3.68, "highest_NQR_line_MHz": 2.05}, "K4": {"Vzz_1e21_V_per_m2": 2.31, "asymmetry": 0.04, "Vzz_axis": "at 42° to its shortest bond (to O)", "isotope": "39K", "quadrupole_coupling_size_MHz": 3.37, "highest_NQR_line_MHz": 1.69}, "Cd1": {"Vzz_1e21_V_per_m2": -4.02, "asymmetry": 0.82}, "Cd2": {"Vzz_1e21_V_per_m2": -3.86, "asymmetry": 0.77}, "Si1": {"Vzz_1e21_V_per_m2": 0.67, "asymmetry": 0.15}, "Si2": {"Vzz_1e21_V_per_m2": 0.55, "asymmetry": 0.62}, "O1": {"Vzz_1e21_V_per_m2": 5.9, "asymmetry": 0.14, "isotope": "17O", "quadrupole_coupling_size_MHz": 3.65, "highest_NQR_line_MHz": 1.09}, "O2": {"Vzz_1e21_V_per_m2": 5.55, "asymmetry": 0.41, "isotope": "17O", "quadrupole_coupling_size_MHz": 3.43, "highest_NQR_line_MHz": 0.999}, "O3": {"Vzz_1e21_V_per_m2": 6.05, "asymmetry": 0.15, "isotope": "17O", "quadrupole_coupling_size_MHz": 3.74, "highest_NQR_line_MHz": 1.12}, "O4": {"Vzz_1e21_V_per_m2": 5.89, "asymmetry": 0.63, "isotope": "17O", "quadrupole_coupling_size_MHz": 3.65, "highest_NQR_line_MHz": 1.03}, "O5": {"Vzz_1e21_V_per_m2": 5.98, "asymmetry": 0.51, "isotope": "17O", "quadrupole_coupling_size_MHz": 3.7, "highest_NQR_line_MHz": 1.06}, "O6": {"Vzz_1e21_V_per_m2": 5.78, "asymmetry": 0.4, "isotope": "17O", "quadrupole_coupling_size_MHz": 3.58, "highest_NQR_line_MHz": 1.04}, "O7": {"Vzz_1e21_V_per_m2": 6.73, "asymmetry": 0.13, "isotope": "17O", "quadrupole_coupling_size_MHz": 4.17, "highest_NQR_line_MHz": 1.25}, "O8": {"Vzz_1e21_V_per_m2": 5.46, "asymmetry": 0.36, "isotope": "17O", "quadrupole_coupling_size_MHz": 3.38, "highest_NQR_line_MHz": 0.99}}}, "ground_state": {"method": "r²SCAN", "program": "dft", "energy_above_hull_meV_per_atom": 1, "magnetic_order": "none"}, "notes_on_the_results": {"notes": ["Where the asymmetry is near 1, Vzz's sign and axis say little."]}, "run_times": {"this_property": ["r²SCAN single point with electric field gradients (64 atoms, 48 k-points): 45 s on 16 vCPUs (Intel Xeon)."]}}